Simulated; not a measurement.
{"formula": "Tl2GeS3", "space_group": "P-1", "property": "Seebeck coefficient against doping and temperature", "of": {"carriers": "electrons"}, "method": {"name": "Boltzmann equation at a constant relaxation time, on HSE06's bands with spin–orbit coupling, as our own script fitted them to its levels and r²SCAN's", "program": "The DFT code and BoltzTraP2 26.3.1", "known_error": "In our only tests with gaps over 1 eV in r²SCAN, on three oxides and TiCoSb, whose gaps reach 2.2 eV, it fell short of all 14 measured coefficients, typically by a third."}, "notes": ["BoltzTraP2 interpolated the bands from 595 k-points that symmetry leaves distinct, and misses further points near the edges by about 1 meV.", "Each mass is that of one parabolic band with as many electrons and the same conductivity or Seebeck coefficient.", "The values without an axis are for grains of all orientations side by side. In so low a symmetry the axes are the conductivity's principal ones, which are found anew at each doping and temperature.", "While one sign of carrier conducts, the coefficient depends on how the relaxation time changes with energy, and not on its length. The second set of values has scattering in proportion to the density of states, which in doped crystals missed measurements by more, nearly always falling short, and sometimes had the wrong sign.", "Doping only moves the Fermi level in the static crystal's bands, which is crude at 10²¹ per cm³. Phonon drag and polarons are left out, and whether the crystal can be so doped or so heated isn't calculated.", "The remaining notes are on the crystal's structure and ground state.", "The gap in r²SCAN+rVV10 is typically 20 to 30% too narrow, by our tests."], "caution": "The crystal's structure or ground state is in some doubt; see the notes after the results.", "structure": {"cell": {"a": 6.699, "b": 6.655, "c": 8.385, "alpha": 90.83, "beta": 68.78, "gamma": 67.44}, "sites": [["Tl", "2i", 0.1131, 0.059, 0.1714], ["Tl", "2i", 0.2548, 0.3127, 0.6126], ["Ge", "2i", 0.4307, 0.4527, 0.1862], ["S", "2i", 0.2375, 0.5284, 0.0046], ["S", "2i", 0.2454, 0.7114, 0.4142], ["S", "2i", 0.4907, 0.8842, 0.7663]], "relaxed_in": "r²SCAN+rVV10", "starting_structure": "a calculated one from the Materials Project"}, "values": {"net_doping_per_cm3": [1e+18, 1e+19, 1e+20, 1e+21], "seebeck_coefficient_microvolt_per_K": {"300 K": [-483, -291, -142, -62], "600 K": [-628, -431, -249, -99], "900 K": [-694, -496, -302, -123]}, "seebeck_coefficient_with_scattering_by_density_of_states_microvolt_per_K": {"300 K": [-408, -216, -50, -22], "600 K": [-515, -318, -134, -34], "900 K": [-590, -392, -201, -59]}, "seebeck_coefficient_by_axis_microvolt_per_K": {"best conducting": {"300 K": [-482, -288, -135, -54], "600 K": [-616, -419, -236, -88], "900 K": [-680, -482, -289, -111]}, "second": {"300 K": [-484, -292, -149, -71], "600 K": [-641, -444, -263, -111], "900 K": [-708, -510, -317, -136]}, "third": {"300 K": [-490, -297, -156, -67], "600 K": [-645, -448, -265, -106], "900 K": [-708, -510, -316, -132]}}, "conductivity_over_relaxation_time_1e18_per_ohm_m_s": {"300 K": [0.058, 0.57, 5.1, 35], "600 K": [0.044, 0.44, 4.1, 30], "900 K": [0.034, 0.34, 3.3, 26]}, "conductivity_over_relaxation_time_by_axis_1e18_per_ohm_m_s": {"best conducting": {"300 K": [0.1, 1.0, 8.9, 52], "600 K": [0.073, 0.72, 6.7, 45], "900 K": [0.053, 0.53, 5.1, 37]}, "second": {"300 K": [0.044, 0.43, 3.9, 31], "600 K": [0.035, 0.35, 3.4, 28], "900 K": [0.029, 0.29, 2.9, 24]}, "third": {"300 K": [0.028, 0.27, 2.5, 21], "600 K": [0.024, 0.23, 2.3, 18], "900 K": [0.02, 0.2, 1.9, 16]}}, "fermi_level_above_the_conduction_band_bottom_eV": {"300 K": [-0.08, -0.02, 0.07, 0.21], "600 K": [-0.23, -0.11, 0.02, 0.19], "900 K": [-0.42, -0.24, -0.06, 0.16]}, "conductivity_mass_in_electron_masses": {"300 K": [0.49, 0.49, 0.55, 0.81], "600 K": [0.64, 0.64, 0.69, 0.93], "900 K": [0.83, 0.83, 0.86, 1.1]}, "seebeck_mass_in_electron_masses": {"300 K": [0.92, 0.94, 1.2, 2.1], "600 K": [1.4, 1.4, 1.6, 1.8], "900 K": [1.6, 1.6, 1.6, 1.6]}, "highest_power_factor_over_relaxation_time_1e10_W_per_m_K2_s": {"300 K": 17, "600 K": 36, "900 K": 45}, "doping_at_that_power_factor_per_cm3": {"300 K": 5e+20, "600 K": 5e+20, "900 K": 5e+20}, "seebeck_coefficient_at_that_power_factor_microvolt_per_K": {"300 K": -92, "600 K": -148, "900 K": -176}, "with_a_coefficient_of_at_least_100_microvolt_per_K": {"highest_power_factor_over_relaxation_time_1e10_W_per_m_K2_s": {"300 K": 17}, "doping_at_that_power_factor_per_cm3": {"300 K": 4e+20}, "seebeck_coefficient_at_that_power_factor_microvolt_per_K": {"300 K": -101}}, "gap_of_these_bands_eV": 2.12}, "ground_state": {"method": "r²SCAN+rVV10", "program": "dft", "energy_above_hull_meV_per_atom": 0, "magnetic_order": "none"}, "notes_on_the_results": {"notes": ["The bands are r²SCAN's, corrected by a fit to HSE06's own levels at 38 k-points. Near the edges the fit misses a point that is left out of it by about 4 meV, on average.", "The bands have a gap of 2.12 eV, against a gap of 1.72 eV in r²SCAN with spin–orbit coupling.", "Within 0.3 eV of their bottom, the conduction bands have minima at a point near k = (−0.03, 0.2, 0.44) (2 valleys), at Γ (one valley, 0.11 eV higher) and at the zone-boundary point k = (0.5, 0.5, 0) (one valley, 0.14 eV higher). Here k is in the reciprocal axes of the conventional cell. Valleys with a barrier of under 15 meV between them count as one.", "The highest power factor is sought among the dopings of 10¹⁷ to 10²¹ per cm³ that give the coefficient the carriers' own sign, and leave the Fermi level within 0.5 eV of the gap. At 300 K its coefficient is under 100 μV/K in size, so the carriers' own conduction of heat would leave a poor thermoelectric.", "The remaining notes are on the crystal's structure and ground state.", "Learned potentials relaxed some other structures of this formula and put them higher, and DFT didn't calculate them, so one may still be lower."]}, "run_times": {"this_property": ["r²SCAN single point (12 atoms, 36 k-points): 9 s on 4 vCPUs (AMD EPYC).", "r²SCAN single point (12 atoms, 120 k-points): 9 s on 16 vCPUs (AMD EPYC).", "r²SCAN single point with band energies, 2 runs (12 atoms, 36 k-points): 6 s (bands at 37 k-points) and 9 s (bands at 102 k-points) on 16 vCPUs (AMD EPYC).", "r²SCAN single point with band energies (12 atoms, 36 k-points, bands at 15 k-points): 12 s on 4 vCPUs (AMD EPYC).", "r²SCAN+SOC single point with band energies, 10 runs (12 atoms, 36 k-points): from 12 s (bands at 7 k-points) to 47 s (bands at 100 k-points) on 16 vCPUs (AMD EPYC), summing to 5.2 min.", "Gaussian-process model of a hybrid's correction to the bands, 3 runs: 2 s each on 4 vCPUs (Intel Xeon), summing to 6 s.", "HSE06+SOC single point with band energies, 2 runs (12 atoms, 12 k-points, light settings): 98 s (bands at 18 k-points) and 99 s (bands at 13 k-points) on 16 vCPUs (AMD EPYC).", "BoltzTraP2, band interpolation and Boltzmann transport (12 atoms, 9 bands, 595 irreducible k-points): 6 s on 4 vCPUs (Intel Xeon).", "BoltzTraP2, band interpolation and search for valleys (12 atoms, 9 bands, 595 irreducible k-points): 4 s on 4 vCPUs (Intel Xeon).", "Together these used 2.4 vCPU-hours."]}}